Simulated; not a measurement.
{"formula": "C8H10N2O3", "space_group": "Cc", "property": "band gap under pressure", "method": {"name": "r²SCAN+rVV10, from cells of slightly less and more volume with the shape and atoms relaxed, at 0 K", "program": "dft", "known_error": "In our tests of r²SCAN on nine mostly stiff crystals without moments, the gap's dE/d ln V was on average 1.0 eV from the measured one and its dE/dP 7 meV per GPa, though a soft crystal's error per GPa can be many times that."}, "notes": ["Its molecules, chains or layers are only weakly bound to one another, so the modulus, and any slope per GPa, is rough.", "The remaining notes are on the crystal's structure and ground state.", "In a crystal of molecules, the gap in r²SCAN+rVV10 was typically 35 to 45% narrower than by G₀W₀ in our tests."], "structure": {"cell": {"a": 13.727, "b": 8.477, "c": 8.012, "beta": 116.4}, "sites": [["C", "4a", 0, 0.0879, 0], ["C", "4a", 0.0083, 0.4231, 0.4257], ["C", "4a", 0.0742, 0.3137, 0.5848], ["C", "4a", 0.1081, 0.1166, 0.0255], ["C", "4a", 0.1907, 0.2035, 0.1573], ["C", "4a", 0.2494, 0.0864, 0.9702], ["C", "4a", 0.2575, 0.3986, 0.7152], ["C", "4a", 0.2822, 0.1833, 0.1209], ["H", "4a", 0.0273, 0.2691, 0.6545], ["H", "4a", 0.0578, 0.4685, 0.3612], ["H", "4a", 0.1063, 0.2143, 0.539], ["H", "4a", 0.1863, 0.2683, 0.2696], ["H", "4a", 0.2887, 0.0386, 0.8911], ["H", "4a", 0.3145, 0.4645, 0.4543], ["H", "4a", 0.3619, 0.2349, 0.1955], ["H", "4a", 0.4391, 0.1412, 0.8205], ["H", "4a", 0.4779, 0.3604, 0.6034], ["H", "4a", 0.4776, -0.023, 0.9744], ["O", "4a", 0.1437, 0.0449, 0.9099], ["O", "4a", 0.1643, 0.3972, 0.7303], ["O", "4a", 0.2712, 0.3352, 0.5898], ["N", "4a", 0.3347, 0.4792, 0.8602], ["N", "4a", 0.434, 0.4995, 0.3652]], "relaxed_in": "r²SCAN+rVV10", "starting_structure": "a measured one from the Crystallography Open Database"}, "values": {"gap_slope_with_pressure_meV_per_GPa": -119, "gap_slope_with_log_volume_eV": 1.32, "least_direct_gap_slope_with_log_volume_eV": 1.32, "hydrostatic_bulk_modulus_GPa": 11.1}, "ground_state": {"method": "r²SCAN+rVV10", "program": "dft", "energy_above_hull_meV_per_atom": 275, "band_gap_eV": 2.82, "magnetic_order": "none"}, "notes_on_the_results": {"notes": ["With 2% less and more volume (steps of 0.02 in ln V), and the shape and atoms relaxed, the pressure changes by +0.24 and −0.20 GPa, which is a bulk modulus of 11.1 GPa. Each 1% of volume changes a by 0.19%, b by 0.50% and c by 0.42%, and the angles too.", "The r²SCAN+rVV10 gap changes by −28 meV when squeezed and by +25 meV when stretched, so dE/d ln V is 1.32 eV and dE/dP is −118.7 meV per GPa.", "The gap stays direct, so the least direct gap has nearly the same slope.", "The remaining notes are on the crystal's structure and ground state.", "Its volume ends 11% smaller and its cell's b ends 9% shorter than in the measured structure from which it began. The calculation leaves out thermal and zero-point expansion."]}, "run_times": {"this_property": ["r²SCAN+rVV10 relaxation in a fixed cell, 9 runs (46 atoms, 96 k-points): from 23 s (1 step) to 2.8 min (10 steps) on 16 vCPUs (Intel Xeon), summing to 12 min.", "r²SCAN+rVV10 single point with band energies, 3 runs (46 atoms, 24 k-points, bands at 32 k-points): 10 to 21 s each on 16 vCPUs (Intel Xeon), summing to 46 s.", "Together these used 3.4 vCPU-hours."]}}